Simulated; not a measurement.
{"formula": "Pd9Sb2Te", "space_group": "P4/mmm", "property": "electric field gradients and quadrupole couplings", "method": {"name": "r²SCAN", "program": "our DFT code", "known_error": "In our tests on 74 crystals, 83 quadrupole couplings of various elements lay typically 10% from the measured ones, and within 25% four times in five, though small ones can be far off."}, "notes": ["The gradients are for atoms at rest. Vzz is the tensor's principal value of largest size. A coupling is the size of eQVzz/h, for the isotope's tabulated quadrupole moment Q (Stone, IAEA, INDC(NDS)-0833, 2021). A site's number counts its element's sites in the structure's order.", "Spin–orbit coupling is left out, which can move the gradients at and beside Sb and Te. In our tests it moved some heavy elements' by next to nothing, and Bi's in Bi₂Se₃ by over half."], "caution": "Some of these results are doubtful; see the notes after them.", "structure": {"cell": {"a": 4.022, "c": 12.254}, "sites": [["Pd", "1a", 0, 0, 0], ["Pd", "2e", 0, 0.5, 0.5], ["Pd", "2g", 0, 0, 0.3392], ["Pd", "4i", 0, 0.5, 0.1759], ["Sb", "2h", 0.5, 0.5, 0.3313], ["Te", "1c", 0.5, 0.5, 0]], "relaxed_in": "r²SCAN", "starting_structure": "a calculated one from the Alexandria database"}, "values": {"sites": {"Pd1": {"Vzz_1e21_V_per_m2": -7.8, "asymmetry": 0.0, "isotope": "105Pd", "quadrupole_coupling_size_MHz": 125, "highest_NQR_line_MHz": 37.4}, "Pd2": {"Vzz_1e21_V_per_m2": -8.4, "asymmetry": 0.08, "isotope": "105Pd", "quadrupole_coupling_size_MHz": 134, "highest_NQR_line_MHz": 40.2}, "Pd3": {"Vzz_1e21_V_per_m2": -9.06, "asymmetry": 0.0, "isotope": "105Pd", "quadrupole_coupling_size_MHz": 145, "highest_NQR_line_MHz": 43.4}, "Pd4": {"Vzz_1e21_V_per_m2": -7.97, "asymmetry": 0.19, "isotope": "105Pd", "quadrupole_coupling_size_MHz": 127, "highest_NQR_line_MHz": 37.9}, "Sb": {"Vzz_1e21_V_per_m2": -2.48, "asymmetry": 0.0, "Vzz_axis": "along c", "isotope": "121Sb", "quadrupole_coupling_size_MHz": 32.5, "highest_NQR_line_MHz": 9.75}, "Te": {"Vzz_1e21_V_per_m2": -3.8, "asymmetry": 0.0}}}, "ground_state": {"method": "r²SCAN", "program": "our DFT code", "energy_above_hull_meV_per_atom": 90, "magnetic_order": "none"}, "notes_on_the_results": {"notes": ["By Löwdin's projections, Sb's p orbital along the axis of Vzz holds 1.05 electrons, and the two across it 1.02 each on average. These counts move charge from anions to cations, so they compare only between sites with like neighbours, and to about 0.03 electron. In our tests an imbalance of under 0.2 electron followed the gradient poorly.", "The gradient at Pd1, Pd2, Pd3 and Pd4 is what is left of large parts that cancel. In our repeats of gradients over 0.3 × 10²¹ V/m² that passed our other checks, our DFT code's and VASP's sizes differed by over a quarter at 3 of 36 sites of Pd and 12 of 55 of Pt.", "At Pd1, Pd2, Pd3, Pd4 and Te, a coarser mesh of k-points may change the gradient by up to a quarter, or by 0.04 × 10²¹ V/m² where it is small."]}, "run_times": {"this_property": ["Our DFT code, r²SCAN single point with electric field gradients (12 atoms, 968 k-points): 7 s on 16 vCPUs (AMD EPYC).", "Our DFT code, r²SCAN single point with electric field gradients (12 atoms, 432 k-points): 32 s on 4 vCPUs (Intel Xeon).", "Our DFT code, r²SCAN single point (12 atoms, 432 k-points): 42 s on 4 vCPUs (Intel Xeon).", "Together these used 6.8 vCPU-minutes."]}}